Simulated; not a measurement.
{"formula": "C16H32CoN2O16P4", "space_group": "P-1", "property": "magnetic ground state among collinear orders", "method": {"name": "r²SCAN+rVV10", "program": "dft", "known_error": "On insulators without a U in our tests, it told rightly whether a magnet has a net moment or is an antiferromagnet in 124 of 135, missed measured ordered moments by 0.4 μB on average, and gave an order to 9 of 22 that really have none. Its competing phases and elements may have used any of our builds. Put on one zero, their energies agreed within 0.13 meV per atom in nine of ten, but about one magnetic run in fifty ended in another state."}, "notes": ["The moments are spins alone, and a site's is that within a sphere whose radius is about 0.4 of its atom's shortest bond.", "Without a U, the gap in r²SCAN+rVV10 of a compound with moments on an open d shell can be several times too narrow."], "caution": "Some of these results are doubtful; see the notes after them.", "values": {"magnetic_order": "ferromagnetic", "kind_of_order_is_decided_in_this_method": false, "net_moment_μB_per_formula_unit": 3.0, "magnetisation_T": 0.052, "site_moments_μB": {"Co": 2.6}, "list_of_orders": [{"order": "spins opposed in all of the Co–Co pairs at 7.35 Å, all at 7.38 Å and none at 12.94 Å", "energy_meV_per_magnetic_atom": -0.1}, {"order": "spins opposed in all of the Co–Co pairs at 7.35 Å, all at 7.38 Å and all at 12.94 Å", "energy_meV_per_magnetic_atom": -0.1}, {"order": "spins opposed in all of the Co–Co pairs at 7.35 Å, none at 7.38 Å and none at 12.94 Å", "energy_meV_per_magnetic_atom": -0.1}, {"order": "spins opposed in all of the Co–Co pairs at 7.35 Å, none at 7.38 Å and all at 12.94 Å", "energy_meV_per_magnetic_atom": -0.1}, {"order": "parallel spins", "energy_meV_per_magnetic_atom": 0}]}, "structure": {"cell": {"a": 7.378, "b": 7.349, "c": 12.944, "alpha": 89.4, "beta": 100.2, "gamma": 104.65}, "sites": [["N", "2i", 0.1703, 0.2399, 0.7728], ["H", "2i", 0.0372, 0.3475, 0.3198], ["H", "2i", 0.1147, 0.1273, 0.8156], ["H", "2i", 0.0881, 0.5018, 0.1303], ["H", "2i", 0.1623, 0.3612, 0.8112], ["H", "2i", 0.1768, 0.9723, 0.2899], ["H", "2i", 0.2133, 0.8442, 0.6163], ["H", "2i", 0.1838, 0.5349, 0.4039], ["H", "2i", 0.2498, 0.3436, 0.0492], ["H", "2i", 0.2633, 0.3329, 0.3857], ["H", "2i", 0.3119, 0.2395, 0.7778], ["H", "2i", 0.3592, 1.0147, 0.4733], ["H", "2i", 0.3699, 0.2108, 0.0203], ["H", "2i", 0.3745, 0.525, 0.6851], ["H", "2i", 0.3839, 0.5362, 0.5505], ["H", "2i", 0.4356, 0.9474, 0.8074], ["H", "2i", 0.4567, 0.3557, 0.6245], ["Co", "1a", 0, 0, 0], ["C", "2i", 0.0498, 0.2909, 0.4833], ["C", "2i", 0.0652, 0.2194, 0.6652], ["C", "2i", 0.1171, 0.8987, 0.3539], ["C", "2i", 0.135, 0.8258, 0.5362], ["C", "2i", 0.1379, 0.3816, 0.3936], ["C", "2i", 0.1525, 0.3167, 0.5867], ["C", "2i", 0.2178, 0.9202, 0.4561], ["C", "2i", 0.3518, 0.4398, 0.613], ["P", "2i", 0.2234, 0.7575, 0.8824], ["P", "2i", 0.2997, 0.7618, 0.1107], ["O", "2i", 0.1043, 0.8962, 0.8806], ["O", "2i", 0.116, 0.5545, 0.8638], ["O", "2i", 0.1396, 0.8536, 0.1072], ["O", "2i", 0.2306, 0.5444, 0.1249], ["O", "2i", 0.2433, 0.2312, 0.0077], ["O", "2i", 0.3644, 0.7791, 0.9963], ["O", "2i", 0.3697, 0.8068, 0.8068], ["O", "2i", 0.4795, 0.8421, 0.1878]], "relaxed_in": "r²SCAN+rVV10", "starting_structure": "a measured one from the Crystallography Open Database"}, "ground_state": {"method": "r²SCAN+rVV10", "program": "dft", "energy_above_hull_meV_per_atom": 70}, "notes_on_the_results": {"notes": ["By their coarse meshes of k-points, the list's energies can be several meV off.", "The magnetic order is undecided, since the lowest states are too close to rank with confidence. One of them has opposed spins and no net moment, and the values are for another. The spins lie 7.3 Å or more apart and hardly couple, so they would be paramagnetic at all but the lowest temperatures.", "No state is clearly lower than this one, of those found from nine collinear starts. The list's distances and energies, per Co, are from rougher runs with fewer k-points, on the structure relaxed from parallel spins. With the full k-points, and relaxed only where that promised a gain, the best other state lies 0.1 meV per Co lower. That is so slight that parallel spins are shown by convention. The list leaves out further states, from 0.0 up.", "Other spin states of Co were relaxed from the one that is given, of a net 3 μB per Co, with any net moment held. They kept its symmetry, so another distortion could lower them. The state of 1 μB lies 720 meV per Co higher."]}}